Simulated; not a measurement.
{"formula": "V3Ir", "space_group": "Pm-3n", "property": "formation and cohesive energy", "units": {"formation energy": "eV per atom", "cohesive energy": "eV per atom"}, "notes": ["The measured volume is a single paper's, mostly at room temperature, and other papers' can differ from it by 1 or 2%.", "These energies are for 0 K, without zero-point motion, and without spin–orbit coupling unless their method names it.", "The starting structure is a measured one from the Crystallography Open Database, with 8 atoms in the primitive cell.", "A method without structure_from relaxed the crystal itself. Its time sums all of its runs on this crystal, with any search of magnetic orders. A method with structure_from starts from that ground state, whose runs its time leaves out, and so does one with relaxed_again_from, which then relaxes the crystal by its own method. Runs on elements and free atoms, which many crystals share, are mostly left out too. Machines differ, so like runs' times can differ severalfold. K-points are counted before symmetry."], "calculated": {"learned potentials": [{"method": "MACE-MPA-0 (a learned potential that was trained on PBE), at its own relaxed structure and not DFT's", "program": "UPET 0.3.1; MACE 0.3.16; ASE 3.30", "values": {"formation energy": -0.487}, "vCPU_hours": 0.37, "longest_run": "The learned potentials MACE-MPA-0, PET-MAD, PET-OMat and PET-OMATPES, relaxation in each (8 atoms): 31 s on 4 vCPUs (AMD EPYC)", "time_is_shared_with": ["PET-OMATPES", "PET-OMat"]}, {"method": "PET-OMat (a learned potential that was trained on PBE), at its own relaxed structure and not DFT's", "program": "UPET 0.3.1; MACE 0.3.16; ASE 3.30", "values": {"formation energy": -0.5}, "vCPU_hours": 0.37, "longest_run": "The learned potentials MACE-MPA-0, PET-MAD, PET-OMat and PET-OMATPES, relaxation in each (8 atoms): 31 s on 4 vCPUs (AMD EPYC)", "time_is_shared_with": ["PET-OMATPES", "MACE-MPA-0"]}, {"method": "PET-OMATPES (a learned potential that was trained on r²SCAN), at its own relaxed structure and not DFT's", "program": "UPET 0.3.1; MACE 0.3.16; ASE 3.30", "values": {"formation energy": -0.55}, "vCPU_hours": 0.37, "longest_run": "The learned potentials MACE-MPA-0, PET-MAD, PET-OMat and PET-OMATPES, relaxation in each (8 atoms): 31 s on 4 vCPUs (AMD EPYC)", "time_is_shared_with": ["PET-OMat", "MACE-MPA-0"]}], "the local density approximation": [{"method": "LDA", "program": "our DFT code", "notes": ["Its PAW files were made for PBE, and in tests two programs' LDA formation energies typically differed by 0.01 eV per atom, and by 0.02 in oxides."], "values": {"formation energy": -0.501}, "volume_above_measured_percent": -5.8, "vCPU_hours": 0.39, "longest_run": "Our DFT code, LDA single point (16 atoms, 250 k-points, spin-polarised, light settings): 96 s on 4 vCPUs (AMD EPYC)"}], "GGAs": [{"method": "AM05", "program": "VASP 6.6.1", "values": {"formation energy": -0.495}, "volume_above_measured_percent": -3.9}, {"method": "BLYP", "program": "our DFT code", "values": {"formation energy": -0.512}, "volume_above_measured_percent": 3.3, "vCPU_hours": 0.22, "longest_run": "Our DFT code, BLYP single point (16 atoms, 250 k-points, spin-polarised, light settings): 34 s on 4 vCPUs (AMD EPYC)"}, {"method": "PBE", "program": "VASP 6.6.1", "values": {"formation energy": -0.502}, "volume_above_measured_percent": -0.2}, {"method": "PBE", "program": "our DFT code", "values": {"formation energy": -0.501}, "volume_above_measured_percent": -0.3, "vCPU_hours": 0.36, "longest_run": "Our DFT code, PBE single point (16 atoms, 250 k-points, spin-polarised, light settings): 1.8 min on 4 vCPUs (Intel Xeon)"}, {"method": "PBEsol", "program": "our DFT code", "values": {"formation energy": -0.504}, "volume_above_measured_percent": -3.5, "vCPU_hours": 0.51, "longest_run": "Our DFT code, PBEsol single point (16 atoms, 250 k-points, spin-polarised, light settings): 3.2 min on 4 vCPUs (Intel Xeon)"}, {"method": "PBEsol", "program": "VASP 6.6.1", "values": {"formation energy": -0.503}, "volume_above_measured_percent": -3.5}, {"method": "revPBE", "program": "our DFT code", "values": {"formation energy": -0.502}, "volume_above_measured_percent": 1.1, "vCPU_hours": 0.41, "longest_run": "Our DFT code, revPBE single point (16 atoms, 250 k-points, spin-polarised, light settings): 1.9 min on 4 vCPUs (Intel Xeon)"}, {"method": "RPBE", "program": "our DFT code", "values": {"formation energy": -0.502}, "volume_above_measured_percent": 1.6, "vCPU_hours": 0.33, "longest_run": "Our DFT code, RPBE single point (16 atoms, 250 k-points, spin-polarised, light settings): 51 s on 4 vCPUs (AMD EPYC)"}], "GGAs with dispersion forces": [{"method": "BEEF-vdW", "program": "VASP 6.6.1", "values": {"formation energy": -0.475}, "volume_above_measured_percent": 0.1}, {"method": "optB86b-vdW", "program": "VASP 6.6.1", "values": {"formation energy": -0.501}, "volume_above_measured_percent": -2.1}, {"method": "optB88-vdW", "program": "VASP 6.6.1", "values": {"formation energy": -0.508}, "volume_above_measured_percent": -0.7}, {"method": "PBE+D3", "program": "our DFT code", "values": {"formation energy": -0.498}, "volume_above_measured_percent": -3.7, "vCPU_hours": 0.52, "longest_run": "Our DFT code, PBE+D3 single point (16 atoms, 250 k-points, spin-polarised, light settings): 3.3 min on 4 vCPUs (Intel Xeon)"}, {"method": "rev-vdW-DF2", "program": "VASP 6.6.1", "values": {"formation energy": -0.498}, "volume_above_measured_percent": -1.9}, {"method": "revPBE+D3", "program": "our DFT code", "values": {"formation energy": -0.494}, "volume_above_measured_percent": -5.4, "vCPU_hours": 0.37, "longest_run": "Our DFT code, revPBE+D3 single point (16 atoms, 250 k-points, spin-polarised, light settings): 94 s on 4 vCPUs (AMD EPYC)"}, {"method": "rVV10", "program": "VASP 6.6.1", "values": {"formation energy": -0.467}, "volume_above_measured_percent": 1.5}, {"method": "vdW-DF-cx", "program": "VASP 6.6.1", "values": {"formation energy": -0.501}, "volume_above_measured_percent": -3.1}, {"method": "vdW-DF2", "program": "VASP 6.6.1", "values": {"formation energy": -0.465}, "volume_above_measured_percent": 5.6}, {"method": "vdW-DF3-opt2", "program": "VASP 6.6.1", "values": {"formation energy": -0.498}, "volume_above_measured_percent": -2.2}, {"method": "BEEF-vdW, with its ensemble's spread", "program": "VASP 6.6.1", "relaxed_again_from": "r²SCAN", "uncertainty_of_the_calculation": {"formation energy": 0.08}, "values": {"formation energy": -0.475}}], "meta-GGAs": [{"method": "LAK", "program": "VASP 6.6.1", "values": {"formation energy": -0.55}, "volume_above_measured_percent": 1.0, "notes_on_the_results": {"notes": ["Its formation energy is from bcc V (space group Im-3m, antiferromagnetic in LAK, unlike the real metal) and fcc Ir (space group Fm-3m)."]}}, {"method": "MS2", "program": "VASP 6.6.1", "values": {"formation energy": -0.536}, "volume_above_measured_percent": -2.8}, {"method": "OFR2", "program": "VASP 6.6.1", "notes": ["In our tests this functional took one or more elements, which it isn't run on, to energies that seem too low by over 0.1 eV per atom. A compound could do the same."], "values": {"formation energy": -0.532}, "volume_above_measured_percent": -2.9}, {"method": "revTPSS", "program": "VASP 6.6.1", "notes": ["In our tests this functional took one or more elements, which it isn't run on, to energies that seem too low by over 0.1 eV per atom. A compound could do the same."], "values": {"formation energy": -0.49}, "volume_above_measured_percent": -2.9}, {"method": "r²SCAN", "program": "our DFT code", "values": {"formation energy": -0.563, "cohesive energy": 5.85}, "volume_above_measured_percent": -1.9, "vCPU_hours": 0.83, "longest_run": "Our DFT code, r²SCAN single point (16 atoms, 250 k-points, spin-polarised, light settings): 75 s on 16 vCPUs (Intel Xeon)"}, {"method": "r²SCAN", "program": "VASP 6.6.1", "values": {"formation energy": -0.567, "cohesive energy": 5.82}, "volume_above_measured_percent": -1.9}, {"method": "r²SCAN", "program": "ABINIT 10.8.3", "values": {"formation energy": -0.562}, "volume_above_measured_percent": -1.3}, {"method": "r²SCAN+D3", "program": "our DFT code", "values": {"formation energy": -0.561}, "volume_above_measured_percent": -3.4, "vCPU_hours": 0.83, "longest_run": "Our DFT code, r²SCAN+D3 single point (8 atoms, 500 k-points, spin-polarised, light settings): 67 s on 4 vCPUs (AMD EPYC)"}, {"method": "r²SCAN+D4", "program": "our DFT code", "values": {"formation energy": -0.571}, "volume_above_measured_percent": -2.6, "vCPU_hours": 0.84, "longest_run": "Our DFT code, r²SCAN+D4 single point (8 atoms, 500 k-points, spin-polarised, light settings): 73 s on 4 vCPUs (AMD EPYC)"}, {"method": "r²SCAN+rVV10", "program": "our DFT code", "values": {"formation energy": -0.558, "cohesive energy": 6.16}, "volume_above_measured_percent": -2.6, "vCPU_hours": 0.62, "longest_run": "Our DFT code, r²SCAN+rVV10 single point (8 atoms, 500 k-points, spin-polarised, light settings): 2.1 min on 4 vCPUs (Intel Xeon)"}, {"method": "r²SCAN-L", "program": "VASP 6.6.1", "notes": ["In our tests this functional took one or more elements, which it isn't run on, to energies that seem too low by over 0.1 eV per atom. A compound could do the same."], "values": {"formation energy": -0.51}, "volume_above_measured_percent": -0.8}, {"method": "SCAN", "program": "VASP 6.6.1", "values": {"formation energy": -0.679}, "volume_above_measured_percent": -3.2, "notes_on_the_results": {"notes": ["Its formation energy is from bcc V (space group Im-3m, ferromagnetic in SCAN, unlike the real metal) and fcc Ir (space group Fm-3m)."]}}, {"method": "r²SCAN+rVV10, corrected for spin–orbit coupling", "program": "our DFT code", "structure_from": "r²SCAN+rVV10", "spin_orbit_shift_from": {"formation energy": "r²SCAN+rVV10+SOC in our DFT code", "cohesive energy": "r²SCAN+rVV10+SOC in our DFT code"}, "values": {"formation energy": -0.567, "cohesive energy": 5.95}, "vCPU_hours": 0.1, "longest_run": "Our DFT code, r²SCAN+rVV10+SOC single point with density of states (8 atoms, 256 k-points, 2,048-point k-mesh for the density of states): 23 s on 16 vCPUs (AMD EPYC)"}, {"method": "r²SCAN, corrected for spin–orbit coupling", "program": "our DFT code", "structure_from": "r²SCAN", "spin_orbit_shift_from": {"formation energy": "r²SCAN+SOC in our DFT code", "cohesive energy": "r²SCAN+SOC in our DFT code"}, "values": {"formation energy": -0.572, "cohesive energy": 5.64}, "vCPU_hours": 0.089, "longest_run": "Our DFT code, r²SCAN+SOC single point with density of states (8 atoms, 256 k-points, 2,048-point k-mesh for the density of states): 20 s on 16 vCPUs (AMD EPYC)"}], "hybrid functionals": [{"method": "HSE06", "program": "our DFT code", "values": {"formation energy": -0.617}, "volume_above_measured_percent": -3.5, "vCPU_hours": 1.8, "longest_run": "Our DFT code, HSE06 single point (8 atoms, 108 k-points, spin-polarised): 77 s on 16 vCPUs (AMD EPYC)", "notes_on_the_results": {"notes": ["Its formation energy is from bcc V (space group Im-3m, ferromagnetic in the lowest state that our search found in HSE06, unlike the real metal; the moments lower it by about 35 meV per atom) and fcc Ir (space group Fm-3m)."]}}, {"method": "HSE06+D3", "program": "our DFT code", "values": {"formation energy": -0.623}, "volume_above_measured_percent": -7.5, "vCPU_hours": 1.7, "longest_run": "Our DFT code, HSE06+D3 relaxation (8 atoms, 108 k-points, 5 steps): 2.3 min on 16 vCPUs (Intel Xeon)", "notes_on_the_results": {"notes": ["Its formation energy is from bcc V (space group Im-3m, ferromagnetic in the lowest state that our search found in HSE06+D3, unlike the real metal; the moments lower it by about 35 meV per atom) and fcc Ir (space group Fm-3m)."]}}, {"method": "HSEsol", "program": "our DFT code", "values": {"formation energy": -0.627}, "volume_above_measured_percent": -5.5, "vCPU_hours": 1.9, "longest_run": "Our DFT code, HSEsol single point (8 atoms, 108 k-points, spin-polarised): 1.8 min on 16 vCPUs (Intel Xeon)", "notes_on_the_results": {"notes": ["Its formation energy is from bcc V (space group Im-3m, ferromagnetic in the lowest state that our search found in HSEsol, unlike the real metal) and fcc Ir (space group Fm-3m)."]}}, {"method": "PBE0", "program": "our DFT code", "values": {"formation energy": -0.637}, "volume_above_measured_percent": -3.5, "vCPU_hours": 2.3, "longest_run": "Our DFT code, PBE0 single point (8 atoms, 108 k-points, spin-polarised): 2.6 min on 16 vCPUs (AMD EPYC)", "notes_on_the_results": {"notes": ["Its formation energy is from bcc V (space group Im-3m, ferromagnetic in the lowest state that our search found in PBE0, unlike the real metal) and fcc Ir (space group Fm-3m)."]}}, {"method": "r²SCAN0", "program": "our DFT code", "values": {"formation energy": -0.651}, "volume_above_measured_percent": -4.2, "vCPU_hours": 2.1, "longest_run": "Our DFT code, r²SCAN0 single point (8 atoms, 108 k-points, spin-polarised): 2.3 min on 16 vCPUs (AMD EPYC)", "notes_on_the_results": {"notes": ["Its formation energy is from bcc V (space group Im-3m, ferromagnetic in the lowest state that our search found in r²SCAN0, unlike the real metal) and fcc Ir (space group Fm-3m)."]}}, {"method": "HSE06, corrected for spin–orbit coupling", "program": "our DFT code", "structure_from": "HSE06", "spin_orbit_shift_from": {"formation energy": "r²SCAN+SOC in our DFT code"}, "values": {"formation energy": -0.627}, "vCPU_hours": 0.076, "longest_run": "Our DFT code, r²SCAN+SOC single point with density of states (8 atoms, 256 k-points, 2,048-point k-mesh for the density of states): 17 s on 16 vCPUs (AMD EPYC)", "notes_on_the_results": {"notes": ["Its formation energy is from bcc V (space group Im-3m, ferromagnetic in the lowest state that our search found in HSE06, unlike the real metal; the moments lower it by about 35 meV per atom) and fcc Ir (space group Fm-3m)."]}}], "the RPA": [{"method": "RPA", "program": "VASP 6.6.1", "structure_from": "r²SCAN", "uncertainty_of_the_calculation": {"formation energy": 0.03}, "notes": ["The RPA's orbitals, r²SCAN's and not PBEsol's, were chosen here partly because they matched measured energies and volumes slightly better, in tests that may have included this crystal."], "values": {"formation energy": -0.52}}]}, "without_a_value": [{"methods": ["PBE+U in our DFT code"], "why": "Our set-up doesn't run it: PBE+U's Hubbard U and elements' energies were fitted to oxides, and don't hold in an alloy."}, {"methods": ["AFQMC on cohesion, on r²SCAN in our DFT code"], "why": "Our set-up doesn't run it: As it's set up here, AFQMC walks closed shells at one k-point, so it takes only an insulator without moments, and this crystal isn't one."}, {"methods": ["diffusion Monte Carlo on cohesion, on r²SCAN in our DFT code"], "why": "Our set-up doesn't run it: As it's set up here, diffusion Monte Carlo takes only an insulator without moments, and this crystal isn't one."}]}